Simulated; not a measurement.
{"formula": "TiAu3Al", "space_group": "Pm-3m", "property": "relaxed structure and formation energy", "method": {"name": "r²SCAN", "program": "our DFT code", "known_error": "On alloys and other crystals with few anions or none in our tests, it missed measured formation enthalpies by 0.05 eV per atom and volumes by 1.5% on average. Its competing phases and elements may have used any of our builds. Put on one zero, their energies agreed within 0.13 meV per atom in nine of ten, but about one magnetic run in fifty ended in another state."}, "notes": ["A learned potential took the relaxation's first steps, and DFT finished it. No distortion of lower symmetry was looked for, except any that an order of spins or orbitals brings, so the crystal may be unstable against one.", "The values with spin–orbit coupling rest on a further run, with no atom moved and the spins started along c. All the others leave it out. In our tests on six compounds, our DFT code and VASP differed by 0.01 eV per atom on average in the coupling's effect on the formation energy.", "The hull is built from a list of measured and predicted phases of these elements, in the same method. Most of those were relaxed by a learned potential and then loosely by DFT, which in a few left the potential's cell as it was.", "In our tests the cohesive energies of 22 transition metals missed by 0.4 eV per atom on average, and a compound carries its elements' errors in proportion.", "The states at the Fermi level are averaged over about 0.1 eV.", "A label such as Au1 counts that element's sites, in the structure's order.", "The formation energy is relative to ω-Ti (lower in r²SCAN than its usual form), fcc Au and fcc Al.", "Our list of phases has no other structure of this formula, so none was compared."], "caution": "Some of these results are doubtful; see the notes after them.", "values": {"formation_energy_eV_per_atom": -0.381, "energy_above_hull_meV_per_atom": 83, "cohesive_energy_eV_per_atom": 4.09, "band_gap_eV": 0.0, "states_at_fermi_level_per_eV_per_atom": 0.59, "unenhanced_sommerfeld_coefficient_mJ_per_K2_per_mol_of_atoms": 1.39, "density_g_per_cm3": 12.99, "volume_Å3_per_atom": 17.03, "magnetic_order": "antiferromagnetic", "kind_of_order_is_decided_in_this_method": true, "net_moment_μB_per_formula_unit": 0.0, "formation_energy_with_spin_orbit_eV_per_atom": -0.408, "band_gap_with_spin_orbit_eV": 0.0, "states_at_fermi_level_with_spin_orbit_per_eV_per_atom": 0.59, "dimensions_of_bonding": 3, "is_polar": false, "nearest_neighbours_Å": {"Au–Al": 2.69, "Ti–Au": 2.81, "Au–Au": 2.93}, "neighbours": {"Ti": "10 Au (8 at 2.81 and 2 at 3.17 Å) and 4 Al at 3.17 Å", "Au1": "8 Au at 2.93 Å and 6 Ti at 3.17 Å", "Au2": "3 Al at 2.69 Å, 3 Ti at 2.81 Å and 4 Au (1 at 2.93 and 3 at 2.96 Å)", "Al": "8 Au at 2.69 Å and 4 Ti at 3.17 Å [cuboctahedron]"}, "lowest_mixture_of_other_formulas": [{"formula": "TiAu4Al", "space_group": "Cmmm", "share_of_atoms": 0.4, "formation_energy_eV_per_atom": -0.428, "structure_is_by_analogy": true}, {"formula": "TiAu2", "space_group": "Cmcm", "share_of_atoms": 0.4, "formation_energy_eV_per_atom": -0.489, "structure_is_from": "our own calculations"}, {"formula": "AuAl2", "space_group": "Fm-3m", "share_of_atoms": 0.2, "formation_energy_eV_per_atom": -0.483, "structure_is_from": "the Materials Project"}], "energy_above_that_mixture_meV_per_atom": 83}, "structure": {"cell": {"a": 6.345}, "sites": [["Ti", "3c", 0, 0.5, 0.5], ["Au", "1b", 0.5, 0.5, 0.5], ["Au", "8g", 0.2331, 0.2331, 0.2331], ["Al", "3d", 0.5, 0, 0]], "relaxed_in": "r²SCAN", "before_relaxation": {"source": "a calculated one from the Alexandria database", "space_group": "Pm-3m", "cell": {"a": 6.393}, "sites": [["Ti", "3c", 0, 0.5, 0.5], ["Au", "1b", 0.5, 0.5, 0.5], ["Au", "8g", 0.2334, 0.2334, 0.2334], ["Al", "3d", 0.5, 0, 0]]}}, "notes_on_the_results": {"notes": ["DFT often gives a metal weak moments that the real one lacks, so this one's may not be real.", "In its magnetic order, a distortion strains the crystal by up to 0.9%, which is averaged out in the structure that is given."]}, "run_times": {"relaxation_and_ground_state": ["The learned potential PET-MAD, first guess at the structure, which DFT may not use (15 atoms): 16 s on 4 vCPUs (AMD EPYC).", "Our DFT code, r²SCAN single point, 6 runs (15 atoms): from 13 s (128 k-points, light settings) to 48 s (128 k-points, spin-polarised, light settings) on 4 vCPUs (Intel Xeon), summing to 2.8 min.", "Our DFT code, r²SCAN single point, 10 runs (spin-polarised): from 10 s (30 atoms, 64 k-points, light settings) to 79 s (30 atoms, 216 k-points) on 16 vCPUs, summing to 4.4 min.", "Our DFT code, r²SCAN relaxation, 3 runs (spin-polarised): from 12 s (15 atoms, 256 k-points, 4 steps) to 2.3 min (30 atoms, 216 k-points, 5 steps) on 16 vCPUs, summing to 2.9 min.", "Our DFT code, r²SCAN single point (30 atoms, 4×4×4 k-mesh, spin-polarised, light settings): 64 s on 16 vCPUs (Intel Xeon).", "Our DFT code, r²SCAN single point with band energies (30 atoms, 216 k-points, bands at 69 k-points, spin-polarised): 2.1 min on 16 vCPUs (Intel Xeon).", "Our DFT code, r²SCAN single point with density of states (30 atoms, 75 k-points, 600-point k-mesh for the density of states, spin-polarised): 1.7 min on 16 vCPUs (Intel Xeon).", "Our DFT code, r²SCAN+SOC single point with density of states (30 atoms, 75 k-points, 600-point k-mesh for the density of states): 3.5 min on 16 vCPUs (Intel Xeon).", "Together these used 4.4 vCPU-hours."]}}